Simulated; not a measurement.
{"formula": "Al2CO", "space_group": "Pna2_1", "property": "band gap", "method": {"name": "HSE06, without phonons or spin–orbit coupling, but for the values that name the coupling", "program": "dft", "known_error": "In our tests on 150 semiconductors to which it gave 1 to 4 eV, HSE06 missed the measured gap by 0.3 eV on average, and was up to about 1 eV too narrow in ionic ones."}, "notes": ["Coordinates of k are in the reciprocal axes of the conventional cell."], "structure": {"cell": {"a": 5.603, "b": 6.259, "c": 5.073}, "sites": [["Al", "4a", 0.0771, 0.1336, 0], ["Al", "4a", 0.0805, 0.618, 0.0049], ["C", "4a", 0.1015, 0.6236, 0.3842], ["O", "4a", 0.0795, 0.1239, 0.3819]], "relaxed_in": "r²SCAN", "starting_structure": "a calculated one from the Alexandria database"}, "values": {"band_gap_eV": 3.93, "gap_type": "indirect", "valence_top_at": "zone-boundary point k = (0, 0.5, 0.5)", "conduction_bottom_at": "Γ", "least_direct_gap_eV": 4.42, "least_direct_gap_at": "Γ", "band_gap_with_spin_orbit_eV": 3.93}, "ground_state": {"method": "r²SCAN", "program": "dft", "energy_above_hull_meV_per_atom": 82, "band_gap_eV": 3.34, "magnetic_order": "none"}, "notes_on_the_results": {"notes": ["Spin–orbit coupling doesn't change the gap in r²SCAN on this structure, and so is taken not to change HSE06's."]}, "run_times": {"this_property": ["HSE06 single point with band energies (16 atoms, 36 k-points, bands at 7 k-points): 19 s on 16 vCPUs (AMD EPYC).", "r²SCAN+SOC single point with band energies (16 atoms, 54 k-points, with a search for the band edges over many further k-points): 27 s on 16 vCPUs (AMD EPYC).", "Together these used 12 vCPU-minutes.", "Of these, the runs added for a study of the band edges with spin–orbit coupling (methods run: r²SCAN+SOC) used 7.2 vCPU-minutes.", "A calculation may also rest on runs that weren't added for it."]}}